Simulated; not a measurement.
{"formula": "CdIn2S4", "space_group": "Fd-3m", "property": "thermal expansion", "method": {"name": "the quasi-harmonic approximation to first order (Grüneisen's relation), by finite displacements in r²SCAN", "program": "The DFT code for the forces and stresses, with our own scripts for the phonons and their sums", "known_error": "In our test of r²SCAN on 31 insulators without moments, mostly simple and all bonded in three dimensions, the mean coefficient near 300 K was typically 9% from the measured one, and nine in ten were within 20%."}, "notes": ["The phonons are frozen waves at 3 special wavevectors, in supercells of up to 56 atoms, with the crystal pulled and pushed by up to 0.8%.", "The modes and the stiffness are kept as at 0 K, so above 300 K a real crystal's coefficient usually rises further than these do.", "The full quasi-harmonic approximation, which lets the crystal soften as it swells and here, as a simplification, takes each frequency as a straight line in the strain, tends to overshoot in insulators.", "The listed modes are at the volume of 0 K, and their Grüneisen parameters are for pressure from all sides. A single mode's is less sure than a group's, above all at a low frequency.", "Left out are defects, melting and other changes of phase, and any anharmonicity beyond the modes' shift with strain.", "A mean coefficient is over the directions, and at one temperature unless a range is named. The bulk moduli are Reuss's bound. Those at 0 and 300 K are the static lattice's at those temperatures' volumes, so they have only the softening that comes from swelling. The modes are grouped by frequency, and their Grüneisen parameters are weighted by heat capacity. Those, the thermal pressures and any compliances are at the volume of 0 K with zero-point motion, and the mean coefficient is the thermal pressure over three times the modulus there.", "Wavevectors q are in the reciprocal axes of the conventional cell.", "The remaining notes are on the crystal's structure and ground state.", "The gap in r²SCAN is typically 20 to 30% too narrow, by our tests."], "caution": "The crystal's structure or ground state is in some doubt; see the notes after the results.", "values": {"mean_linear_expansion_at_300_K_1e-6_per_K": 8.5, "mean_linear_expansion_by_temperature_1e-6_per_K": {"100 K": 4.5, "200 K": 7.6, "300 K": 8.5, "400 K": 8.9, "500 K": 9.1, "700 K": 9.3, "1000 K": 9.4, "1300 K": 9.4}, "mean_linear_expansion_from_300_to_1000_K_1e-6_per_K": 9.2, "fully_quasi_harmonic_expansion_at_300_K_1e-6_per_K": 8.9, "mean_gruneisen_parameter_at_300_K": 1.13, "mean_frequency_by_third_of_the_modes_cm-1": {"lowest": 76, "middle": 192, "highest": 290}, "gruneisen_parameter_by_third_of_the_modes": {"lowest": 0.5, "middle": 1.4, "highest": 1.5}, "part_of_mean_expansion_by_third_of_the_modes_1e-6_per_K": {"lowest": 1.4, "middle": 3.6, "highest": 3.6}, "thermal_pressure_at_300_K_MPa_per_K": 1.9, "zero_point_swelling_percent_of_volume": 0.45, "volume_at_300_K_Å3_per_atom": 23.46, "density_at_300_K_g_per_cm3": 4.75, "static_bulk_modulus_GPa": 74, "bulk_modulus_at_0_K_GPa": 72, "bulk_modulus_at_300_K_GPa": 71, "heat_capacity_at_constant_pressure_at_300_K_J_per_K_mol_atoms": 23.2, "specific_heat_at_300_K_J_per_g_K": 0.346, "calculated_wavevectors": [{"at": "q = (1/2, 0, 0)", "percent_of_zone": 25.0, "modes_as_cm-1_and_gruneisen_parameter": [[38, -0.2], [38, -0.2], [55, -0.8], [55, -0.8], [62, 0.0], [62, 1.6], [74, 0.8], [77, 0.7], [77, 0.6], [77, 0.6], [80, 0.7], [96, 1.0], [96, 1.0], [104, 1.2], [156, 1.4], [156, 1.4], [158, 1.2], [173, 0.99], [174, 1.49], [182, 1.33], [187, 1.54], [187, 1.54], [209, 1.21], [214, 1.67], [214, 1.67], [221, 1.55], [221, 1.55], [234, 1.48], [248, 1.54], [248, 1.54], [249, 1.51], [265, 1.22], [267, 1.22], [268, 1.31], [292, 1.91], [292, 1.91], [297, 1.7], [297, 1.7], [308, 1.59], [326, 1.56], [351, 1.55], [355, 1.48]]}, {"at": "q = (1/2, 1/2, 0)", "percent_of_zone": 50.0, "modes_as_cm-1_and_gruneisen_parameter": [[35, -0.5], [53, 0.1], [55, -0.6], [57, -0.6], [58, -0.1], [72, 0.8], [72, 0.6], [77, 1.0], [77, 0.6], [80, 1.0], [97, 0.9], [98, 1.4], [107, 1.1], [117, 1.3], [142, 1.4], [146, 1.2], [150, 1.2], [168, 1.1], [179, 1.43], [189, 1.52], [189, 1.44], [196, 1.33], [210, 1.69], [213, 1.56], [213, 1.48], [219, 1.58], [230, 1.41], [237, 1.42], [248, 1.6], [252, 1.57], [258, 1.36], [262, 1.33], [265, 1.2], [267, 1.14], [291, 1.98], [292, 1.91], [295, 1.7], [295, 1.71], [313, 1.6], [328, 1.54], [350, 1.54], [353, 1.49]]}, {"at": "W", "percent_of_zone": 25.0, "modes_as_cm-1_and_gruneisen_parameter": [[54, -0.4], [54, -0.4], [57, -0.3], [57, -0.3], [67, 0.5], [67, 0.5], [77, 0.9], [77, 0.9], [79, 1.3], [79, 1.3], [112, 0.9], [112, 0.9], [117, 1.5], [117, 1.5], [127, 1.4], [127, 1.4], [151, 1.0], [151, 1.0], [187, 1.39], [187, 1.39], [199, 1.54], [199, 1.54], [210, 1.55], [210, 1.55], [219, 1.63], [219, 1.63], [245, 1.37], [245, 1.37], [251, 1.45], [251, 1.45], [264, 1.22], [264, 1.22], [265, 1.03], [265, 1.03], [290, 1.96], [290, 1.96], [291, 1.89], [291, 1.89], [321, 1.6], [321, 1.6], [350, 1.53], [350, 1.53]]}]}, "measured": ["The measured bulk modulus is 78 GPa (quoted by Krasnenko and Brik, arXiv:1310.3228, 2013).", "Measured: bulk modulus 78 GPa (powder, high-pressure X-ray diffraction).", "Measured: density 4.85 g/cm³ (cadmoindite, given as specific gravity).", "Measured: density 4.93 g/cm³ (spinel).", "Measured: density 5 g/cm³.", "Measured: heat capacity 166.8 J/(mol K) (300 K).", "Measured: heat capacity 166.8 J/(mol K), or 23.83 J/(K·mol of atoms) (300 K).", "Measured: linear thermal expansion coefficient 8.4 10⁻⁶/K (spinel, 298 K).", "Measured: volume 22.48 Å³/atom (diffraction)."], "structure": {"origin_choice": 2, "cell": {"a": 10.919}, "sites": [["Cd", "8a", 0.125, 0.125, 0.125], ["In", "16d", 0.5, 0.5, 0.5], ["S", "32e", 0.2595, 0.2595, 0.2595]], "relaxed_in": "r²SCAN", "starting_structure": "a measured one from the Crystallography Open Database"}, "ground_state": {"method": "r²SCAN", "program": "dft", "energy_above_hull_meV_per_atom": 0, "magnetic_order": "none"}, "notes_on_the_results": {"notes": ["As a check, a set that samples the zone more coarsely (2 special wavevectors, in supercells of up to 28 atoms) gives a mean coefficient of 8.4 × 10⁻⁶/K and a mean Grüneisen parameter of 1.11, both at 300 K. Both sets were chosen by the learned potentials PET-OMAD and PET-MAD, which give 10.2 and 8.6 × 10⁻⁶/K for the mean coefficient at 300 K, on structures that the potentials relaxed and DFT didn't.", "In the coarser set of wavevectors, the Grüneisen parameters of the groups of modes differ by up to 0.04, and their mean frequencies by up to 3%.", "Modes with a negative Grüneisen parameter cancel 4% of what the rest adds to the mean coefficient. In the coarser set that share is 7%.", "In DFT the crystal has no imaginary mode at the wavevectors that were calculated for these numbers, near the volume that zero-point motion gives it. It is stable throughout the zone in the learned potentials PET-OMAD, PET-MAD and PET-OMat, on structures that the potentials relaxed and DFT didn't.", "A separate calculation of its harmonic spectrum, by frozen waves, found no imaginary mode at its own wavevectors.", "The remaining notes are on the crystal's structure and ground state.", "Learned potentials relaxed some other structures of this formula and put them higher, and DFT didn't calculate them, so one may still be lower."]}, "run_times": {"this_property": ["The learned potential PET-OMAD, relaxation, and quasi-harmonic phonons in supercells (14-atom unit cell): 75 s on 4 vCPUs (AMD EPYC).", "The learned potential PET-MAD, relaxation, and quasi-harmonic phonons in supercells (14-atom unit cell): 95 s on 4 vCPUs (AMD EPYC).", "The learned potential PET-OMat, relaxation, and quasi-harmonic phonons in supercells (14-atom unit cell): 71 s on 4 vCPUs (AMD EPYC).", "r²SCAN single point, 8 runs (14 atoms, 4×4×4 k-mesh): 10 to 14 s each on 4 vCPUs, summing to 99 s.", "r²SCAN single point, 48 runs: from 18 s (28 atoms, 32 k-points) to 3.3 min (56 atoms, 3×3×3 k-mesh, 534 eV cutoff) on 16 vCPUs, summing to 55 min.", "Together these used 15 vCPU-hours."]}}